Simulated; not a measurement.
{"formula": "Ba2HCl2F", "space_group": "P4/nmm", "property": "Bader charges", "method": {"name": "r²SCAN, with Bader's analysis of the density", "program": "our DFT code", "known_error": "In our tests on over 100 crystals, our DFT code's and VASP's mean charges of an element differed by 0.01 e in the median, and by about 0.3 e at most, in perchlorates, where our DFT code's match a calculation with all the electrons."}, "notes": ["Sites are numbered by element in the order of the structure's list, and are given only where an element's atoms differ by 0.05 e or more.", "A Bader charge is not an oxidation state: in a salt it's usually smaller, and in an alloy it also counts how the atoms share the space.", "Our own script averages the atoms' charges, and gives any maximum of the density on a bond between two like atoms of a non-metal or metalloid to those atoms.", "The remaining notes are on the crystal's structure and ground state.", "The gap of a halide in r²SCAN is typically 25 to 35% too narrow, by our tests."], "structure": {"origin_choice": 2, "cell": {"a": 4.403, "c": 14.471}, "sites": [["Ba", "2c", 0.25, 0.25, 0.1036], ["Ba", "2c", 0.25, 0.25, 0.6021], ["H", "2a", 0.75, 0.25, 0], ["Cl", "2c", 0.25, 0.25, 0.3254], ["Cl", "2c", 0.25, 0.25, 0.8264], ["F", "2b", 0.75, 0.25, 0.5]], "relaxed_in": "r²SCAN", "starting_structure": "a calculated one, made by putting other elements into a structure from the Materials Project or the Crystallography Open Database and relaxing it with the learned potential PET-OMat"}, "values": {"mean_charges_e": {"Ba": 1.6, "H": -0.7, "Cl": -0.82, "F": -0.85}, "charges_of_unlike_sites_e": {"Ba1": 1.53, "Ba2": 1.67}, "mean_basin_volumes_Å3": {"Ba": 25.3, "H": 12.2, "Cl": 31.6, "F": 14.2}}, "ground_state": {"method": "r²SCAN", "program": "our DFT code", "energy_above_hull_meV_per_atom": 0, "magnetic_order": "none"}, "run_times": {"this_property": ["Our DFT code, r²SCAN single point with Bader charges (12 atoms, 144 k-points): 11 s on 4 vCPUs (Intel Xeon)."]}}